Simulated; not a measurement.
{"formula": "Li2LaPuSe4", "space_group": "P2/m", "property": "orbital make-up of the electronic states", "method": {"name": "r²SCAN+rVV10, with Löwdin's projections of the states", "program": "our DFT code", "known_error": "In our tests on 61 crystals, our DFT code and VASP agreed within 0.05 eV on a centre and 1 point on a share nine times in ten, but another choice of orbitals often changes a share by 10 to 60% of itself, and typically moves a centre by 0.1 eV, or by 0.3 for an early metal's d and 0.7 for a metal's p."}, "notes": ["Our DFT code projects the states on free atoms' orbitals, made orthogonal by Löwdin's method, and our own script averages over energy, so counts and shares are approximate.", "A shell's centre is the mean energy of the middle 80% of its filled states, over all its element's atoms, and its marks are the means around their 10% and 90% points. Its count includes its share of the bonds, so a formally empty shell has one too.", "In reality the 5f states of Pu are much changed by spin–orbit coupling and by correlation, which are left out, so their figures are only a rough guide.", "The shares of the highest filled and the lowest empty state are means over any states that are degenerate with them. Those within 0.3 eV can differ, since a flatter band nearby can outweigh that state.", "The rest of the states lies in shells that aren't named, such as most elements' outer s, or in no orbital, as between the atoms. Most metals' empty p shells aren't projected on, so their neighbours' counts and shares take in part of that weight.", "The d shells of La and Pu are wide enough to take in part of the neighbours' states, so their weight in the filled states can be too high.", "The f shell of La is empty in the free atom, so its count is mixed in from other states, and its weight in the filled states depends much on the projection.", "These states are calculated without spin–orbit coupling, which would split Se 4p.", "The remaining notes are on the crystal's structure and ground state.", "A partly filled 5f shell has several states in r²SCAN, and a calculation can end in one that is up to 0.1 eV per atom above the lowest, with another gap and another ranking of the magnetic orders.", "r²SCAN puts the filled 5f levels of plutonium too high and the empty ones too low, so the real gap may be much wider than r²SCAN's.", "With spin–orbit coupling a gap in r²SCAN+rVV10 is usually too narrow, so it needn't be nearer the real one than the gap without.", "r²SCAN+rVV10 can choose the wrong magnetic order, or give one to a crystal that really has none."], "caution": "The crystal's structure or ground state is in some doubt; see the notes after the results.", "structure": {"cell": {"a": 6.87, "b": 4.214, "c": 7.325, "beta": 110.67}, "sites": [["Li", "1a", 0, 0, 0], ["Li", "1f", 0, 0.5, 0.5], ["La", "1e", 0.5, 0.5, 0], ["Pu", "1g", 0.5, 0, 0.5], ["Se", "2m", 0.2386, 0, 0.7407], ["Se", "2n", 0.2423, 0.5, 0.2538]], "relaxed_in": "r²SCAN+rVV10", "starting_structure": "a calculated one from the Alexandria database"}, "values": {"filled_shells": {"La 5d": {"electrons_per_atom": 1.8, "centre_eV": null, "lower_mark_eV": null, "upper_mark_eV": -1.6}, "La 4f": {"electrons_per_atom": 0.2, "centre_eV": -1.72, "lower_mark_eV": -3.0, "upper_mark_eV": -0.9}, "Pu 6d": {"electrons_per_atom": 2.1, "centre_eV": null, "lower_mark_eV": null, "upper_mark_eV": -1.8}, "Pu 5f": {"electrons_per_atom": 5.3, "centre_eV": -0.62, "lower_mark_eV": -1.9, "upper_mark_eV": -0.1}, "Se 4p": {"electrons_per_atom": 4.7, "centre_eV": -2.39, "lower_mark_eV": -3.6, "upper_mark_eV": -1.3}}, "shares_within_0.3_eV_of_the_valence_band_top_percent": {"Pu 5f": 91, "Se 4p": 7, "La 5d": 1, "Pu 6d": 1, "the rest": 1}, "shares_within_0.3_eV_of_the_conduction_band_bottom_percent": {"Pu 5f": 87, "Se 4p": 7, "Pu 6d": 2, "La 5d": 2, "La 4f": 1, "the rest": 2}, "shares_of_the_highest_filled_state_percent": {"Pu 5f": 76, "Se 4p": 20, "La 5d": 2, "La 4f": 1, "the rest": 1}, "shares_of_the_lowest_empty_state_percent": {"Pu 5f": 91, "Se 4p": 4, "La 5d": 3, "Pu 6d": 1, "the rest": 1}}, "ground_state": {"method": "r²SCAN+rVV10", "program": "our DFT code", "energy_above_hull_meV_per_atom": 28, "magnetic_order": "antiferromagnetic", "kind_of_order_is_decided_in_this_method": false}, "notes_on_the_results": {"notes": ["Part of La 5d lies far down, among the s bands, which pull its lower mark down to −11.1 eV, and can pull its centre too, which comes out at −3.40 eV, so neither is given as a value.", "Part of Pu 6d lies far down, among the s bands, which pull its lower mark down to −12.5 eV, and can pull its centre too, which comes out at −4.37 eV, so neither is given as a value.", "Energies are from the valence-band top, and states are counted down to −12 eV, or −17 for La 5d, Pu 6d and Se 4p. A shell may have gaps between its marks, so its centre is a mean and needn't be a level. Weight in a distant band can pull a mark far out, and the centre too.", "The remaining notes are on the crystal's structure and ground state.", "The ground state's moments on plutonium are the spins alone, without the orbital moments that spin–orbit coupling brings. The real moments on plutonium, and their order, may be quite different, or they may vanish.", "The magnetic order is undecided, since the lowest states are too close to rank with confidence.", "The gap depends on the order: in r²SCAN+rVV10 and on the same k-points, another state, with a net moment of 5.0 μB per formula unit, has a gap that is 0.18 eV narrower."]}, "run_times": {"this_property": ["Our DFT code, r²SCAN+rVV10 single point with density of states (16 atoms, 84 k-points, 455-point k-mesh for the density of states, spin-polarised): 2.2 min on 16 vCPUs (Intel Xeon)."]}}